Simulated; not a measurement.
{"formula": "NaYHgCl6", "space_group": "P-31c", "property": "electric field gradients and quadrupole couplings", "method": {"name": "r²SCAN+rVV10", "program": "dft", "known_error": "These runs use's own PAW data, which differ from the ground state's."}, "notes": ["The gradients are for atoms at rest. Vzz is the tensor's principal value of largest size. A coupling is the size of eQVzz/h, for the isotope's tabulated quadrupole moment Q (Stone, IAEA, INDC(NDS)-0833, 2021).", "Spin–orbit coupling is left out, which can move the gradients at and beside Hg. In our tests it moved some heavy elements' by next to nothing, and Bi's in Bi₂Se₃ by over half.", "We haven't compared a gradient at Hg with measurement, so the known error doesn't cover it.", "The remaining notes are on the crystal's structure and ground state.", "The gap of a halide in r²SCAN+rVV10 is typically 25 to 35% too narrow, by our tests."], "caution": "Some of these results are doubtful; see the notes after them.", "values": {"sites": {"Na": {"Vzz_1e21_V_per_m2": 0.028, "asymmetry": 0.0, "isotope": "23Na", "quadrupole_coupling_size_MHz": 0.07, "highest_NQR_line_MHz": 0.035}, "Y": {"Vzz_1e21_V_per_m2": 0.46, "asymmetry": 0.0}, "Hg": {"Vzz_1e21_V_per_m2": 1.52, "asymmetry": 0.0, "Vzz_axis": "along c", "isotope": "201Hg", "quadrupole_coupling_size_MHz": 14.2, "highest_NQR_line_MHz": 7.09}, "Cl": {"Vzz_1e21_V_per_m2": -7.46, "asymmetry": 0.86, "isotope": "35Cl", "quadrupole_coupling_size_MHz": 14.7, "highest_NQR_line_MHz": 8.22}}}, "structure": {"cell": {"a": 6.729, "c": 12.156}, "sites": [["Na", "2b", 0, 0, 0], ["Y", "2c", "1/3", "2/3", 0.25], ["Hg", "2d", "2/3", "1/3", 0.25], ["Cl", "12i", 0.0042, 0.3499, 0.1263]], "relaxed_in": "r²SCAN+rVV10", "starting_structure": "a calculated one from the Alexandria database"}, "ground_state": {"method": "r²SCAN+rVV10", "program": "dft", "energy_above_hull_meV_per_atom": 25, "magnetic_order": "none"}, "notes_on_the_results": {"notes": ["Where the asymmetry is near 1, Vzz's sign and axis say little."]}, "run_times": {"this_property": ["r²SCAN+rVV10 single point with electric field gradients (18 atoms, 108 k-points): 36 s on 4 vCPUs (Intel Xeon)."]}}